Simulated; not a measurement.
{"formula": "Y2Mg3In3", "space_group": "Pmmm", "property": "relaxed structure and formation energy", "method": {"name": "r²SCAN", "program": "dft", "known_error": "On alloys and other crystals with few anions or none in our tests, it missed measured formation enthalpies by 0.05 eV per atom and volumes by 1.5% on average. Its competing phases and elements may have used any of our builds. Put on one zero, their energies agreed within 0.13 meV per atom in nine of ten, but about one magnetic run in fifty ended in another state."}, "notes": ["A learned potential took the relaxation's first steps, and DFT finished it. No distortion of lower symmetry was looked for, except any that an order of spins or orbitals brings, so the crystal may be unstable against one.", "The hull is built from a list of measured and predicted phases of these elements, in the same method. Most of those were relaxed by a learned potential and then loosely by DFT, which in a few left the potential's cell as it was.", "In our tests the cohesive energies of 22 transition metals missed by 0.4 eV per atom on average, and a compound carries its elements' errors in proportion.", "The states at the Fermi level are averaged over about 0.1 eV.", "A label such as Mg1 counts that element's sites, in the structure's order.", "The formation energy is relative to hcp Y (ferromagnetic in r²SCAN, unlike the real metal; the moments lower that metal by about 40 meV per Y atom), hcp Mg and tetragonal In.", "Our list of phases has no other structure of this formula, so none was compared."], "structure": {"cell": {"a": 4.59, "b": 4.679, "c": 8.991}, "sites": [["Y", "2q", 0, 0, 0.2531], ["Mg", "1e", 0, 0.5, 0], ["Mg", "2t", 0.5, 0.5, 0.2494], ["In", "1b", 0.5, 0, 0], ["In", "1d", 0.5, 0, 0.5], ["In", "1g", 0, 0.5, 0.5]], "relaxed_in": "r²SCAN", "before_relaxation": {"source": "a calculated one from the Alexandria database", "space_group": "Pmmm", "cell": {"a": 4.613, "b": 4.679, "c": 9.038}, "sites": [["Y", "2q", 0, 0, 0.2526], ["Mg", "1e", 0, 0.5, 0], ["Mg", "2t", 0.5, 0.5, 0.2476], ["In", "1b", 0.5, 0, 0], ["In", "1d", 0.5, 0, 0.5], ["In", "1g", 0, 0.5, 0.5]]}}, "values": {"formation_energy_eV_per_atom": -0.43, "energy_above_hull_meV_per_atom": 24, "cohesive_energy_eV_per_atom": 3.0, "band_gap_eV": 0.0, "states_at_fermi_level_per_eV_per_atom": 0.42, "unenhanced_sommerfeld_coefficient_mJ_per_K2_per_mol_of_atoms": 0.99, "density_g_per_cm3": 5.12, "volume_Å3_per_atom": 24.14, "magnetic_order": "none", "dimensions_of_bonding": 3, "is_polar": false, "nearest_neighbours_Å": {"Y–In": 3.19, "Mg–Mg": 3.21, "Mg–In": 3.22}, "neighbours": {"Y": "6 In (2 at 3.19 and 4 at 3.23 Å) and 6 Mg (2 at 3.26 and 4 at 3.28 Å) [cuboctahedron]", "Mg1": "4 Mg at 3.21 Å, 4 Y at 3.26 Å and 4 In at 3.28 Å [cuboctahedron]", "Mg2": "2 Mg at 3.21 Å, 6 In (2 at 3.22, 2 at 3.24 and 2 at 3.25 Å) and 4 Y at 3.28 Å [cuboctahedron]", "In1": "4 Y at 3.23 Å and 8 Mg (4 at 3.24 and 4 at 3.28 Å) [cuboctahedron]", "In2": "4 Y at 3.19 Å, 4 Mg at 3.25 Å and 4 In at 3.28 Å [cuboctahedron]", "In3": "4 Mg at 3.22 Å, 4 Y at 3.23 Å and 4 In at 3.28 Å [cuboctahedron]"}, "lowest_mixture_of_other_formulas": [{"formula": "YMgIn2", "space_group": "P4/mmm", "share_of_atoms": 0.5, "formation_energy_eV_per_atom": -0.517, "structure_is_from": "Alexandria"}, {"formula": "YMgIn", "space_group": "P-62m", "share_of_atoms": 0.375, "formation_energy_eV_per_atom": -0.524, "structure_is_from": "the Materials Project"}, {"formula": "Mg", "share_of_atoms": 0.125}], "energy_above_that_mixture_meV_per_atom": 24}, "notes_on_the_results": {"notes": ["The relaxed crystal is itself among the listed phases, one from Alexandria.", "No lower state came from starting with parallel or opposed spins."]}, "run_times": {"relaxation_and_ground_state": ["The learned potential PET-MAD, first guess at the structure, which DFT may not use (8 atoms): 16 s on 4 vCPUs (Intel Xeon).", "r²SCAN single point, 10 runs: from 6 s (8 atoms, 180 k-points, light settings) to 17 s (16 atoms, 96 k-points, spin-polarised, light settings) on 4 vCPUs, summing to 1.9 min.", "r²SCAN single point, 3 runs (16 atoms, 80 k-points, spin-polarised, light settings): 9 to 15 s each on 16 vCPUs, summing to 33 s.", "r²SCAN relaxation (8 atoms, 192 k-points, 6 steps): 12 s on 16 vCPUs (AMD EPYC).", "r²SCAN single point with band energies (8 atoms, 216 k-points, bands at 203 k-points): 35 s on 4 vCPUs (Intel Xeon Platinum 8124M).", "Together these used 23 vCPU-minutes."]}}